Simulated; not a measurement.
{"film": "Rh", "face": "Rh(111)", "precursor": "RhCp(CO)2", "co_reactants": ["H2O2"], "abbreviations": {"CpH": "cyclopentadiene, C5H6", "Cp": "cyclopentadienyl, C5H5"}, "about": "A calculated cycle of thermal atomic layer deposition (ALD), in growth on one face of the film itself, so it says nothing of nucleation on another material. Its values are calculated, and use a measurement only where they say so. The precursor and the process may never have been tried, and volatility wasn't calculated. * marks an adsorbed species, (g) a gas and (s) a solid. Formulas show which atoms are joined, and no multiple bonds.", "caveat": "In rev-vdW-DF2's tests of this slab with Cl, CO and an adatom, a finer k-mesh than the energies' moved an energy of adsorption by up to 0.01 eV (0.6%), a wider cell (where the site was the same) by 0.04 eV (2.1%), and more held layers by 0.06 eV (3.0%), where the percentages are of those energies' mean size. The clean slab has no moment in rev-vdW-DF2, but r²SCAN+rVV10 has a magnetic state that is 3 meV an atom lower, which isn't used.", "series": ["Thermal ALD on Rh(111) with H2O2, in which the metal's precursor changes", "Thermal ALD on Rh(111) from RhCp(CO)2, in which the co-reactant changes", "Thermal ALD from RhCp(CO)2 and H2O2, in which the film or its face changes"], "conditions": "RhCp(CO)2 at 10 Pa for 2 s, then H2O2 at 100 Pa for 10 s, each followed by 5 s in vacuum.", "method": {"slab": "The slab was cut from the crystal at rev-vdW-DF2's lattice (a = 3.811 Å), and is 6.6 Å thick, with its lowest 50% of atoms held.", "dft": "Plane-wave PAW DFT in our DFT code. Each adsorbed fragment and each step was calculated alone on a slab about 11 to 14 Å wide. Learned potentials proposed poses and paths, and rev-vdW-DF2 gave the structures and the adsorbates' harmonic vibrations. r²SCAN+rVV10, optB88-vdW and RPBE are single points on those. optB88-vdW is close kin to rev-vdW-DF2, so their agreement shows little. RPBE has no dispersion, and can leave a molecule unbound on those structures, which acts as a false barrier to its landing, so its kinetics means little for bulky precursors.", "network": "The steps were listed by rule: the loss of each ligand, the scissions of small fragments, chosen transfers of H and of ligands, and the ways to volatile products. A step outside that list may be faster. A metal complex or silane that any of our cycles doses is taken only in the pose in which it lands, even where a step makes it on the face. Some have a form that is lower by 0.2 to about 2 eV, so such a step can be far too slow. A larger ligand breaks down only by the one or two routes that a rough search with the learned potential PET-MAD found easiest, and takes H in one order. That choice matters: for one Ru precursor, adding other cycles' carbon fragments cut the growth 7 to 600 times, and the precursor's own deposition thousands of times.", "rates": "Harmonic transition-state theory, on the adsorbates' own modes less a saddle's lowest, with those under 50 cm⁻¹ raised to that, and ideal gases with their full entropy. There's no tunnelling, and equivalent paths count once. Diffusion and a molecule's landing in its adsorbed state are assumed to have no barrier. An atom joins or leaves a solid, with no barrier, as a bare adatom. On a flat face a lone one usually lies well above the solid, so the last ligand may leave more easily at a real step or island. A metal atom can also do so with one of the face's O, as at a kink, and in a further run with one halogen. Either can give etching, which may or may not be real. Where DFT's layers of a compound film's own elements, or of Al or Zn, gather into islands, atoms also pass straight between those and the solids, which can speed etching as well as growth, though a step's values are a lone adatom's. Other atoms first have to leave theirs.", "simulation": "Our own mean-field rate equations, with 15 sites a nm² and nothing fitted to measurements, ran from the clean face for up to 100 cycles. Residues can go on building up for thousands, so even a growth that isn't marked as still changing may later fall, or stop. By-products never return, one with a metal, Si or B but no C or H leaves no faster than its vapour pressure in that functional allows (where it isn't also a reactant, and the calculated solids and 100 Pa of O2 can make it up; RPBE's is often many powers of ten above the others', and can give false etching), and the face keeps its structure. In a cycle, residues stay on top and block the face, and a solid that their chemical potentials favour is only noted. The precursor was also run by itself, on the steps that all its cycles on this face share, and once more with its metal's carbides, nitrides, oxides and phosphides free to grow and one atomic layer of the film within reach. Any carbon of its own can also become graphite, with no barrier, in a third such run, and in no other. In those three its own O, and its N except on a nitride, are crowded as its other fragments are. No other solid has a surface of its own, so the model can miss the growth of an oxide that ends a real window. The cycles ended sooner only where they repeated exactly, or were very slow to integrate. Any others are marked as still changing if their deposit varied by over 5% plus 0.005 atoms a nm² in the last 30, unless they swing. A swing's mean can depend on the time steps. Bare foreign adatoms that are under 1e-20 a site name no solid, unless the face also holds islands of them, or bare carbon chains.", "crowding": "A fragment's binding weakens as in DFT's layers of it, or of one with the same two or more atoms other than H, and steeply beyond the densest, which a small cell can make too sharp for a large ligand. Any other, and NH3, is raised by the layer's spreading pressure times its van der Waals footprint, and if it's volatile by at most its binding. Any attraction in DFT's layers is left out, unless single atoms gather into islands. A gas with a calculated vapour pressure counts as volatile above 1e-4 Pa, a sharp switch that can itself start or stop the growth. Only this cycle's own layers lend their curves, so another cycle on this face may crowd the same fragment differently. A molecule that may lie on top of the layer takes almost no room, so one that evaporates slowly can pile up past a layer. A metal complex's saddle is raised as its reactants are, and any other by the mean of its two sides. There are no hydrogen bonds between unlike species, so NH3 and H2O are hindered too much. In 5678 of our rev-vdW-DF2 calculations of a fragment or a saddle in a layer of another, made after this rule was chosen, the mean rise was 0.52 eV, and 0.80 eV by this rule, whose mean error was 0.50 eV (77% of the rises' mean size). 40% of those layers were of O, CO, Cl or F, and 75% on pure metals. A full layer can jam, since a step's products need their whole size in it, which can give a false lack of growth. Growth can be very sensitive to those sizes: making one residue 7% smaller cut one cycle's a hundredfold, and giving fragments that differ only in H their own sizes, in place of one, moved some onsets by over 200 K, in several functionals alike. The model also assumes that H crowds only H, that bare metal atoms crowd only each other, that a co-reactant's own O, N, halogen, Si, B, Al or Zn species crowd only each other (but for O beside a halide or oxide precursor), and that all the rest crowd each other. In DFT's layers those groups do crowd each other. The assumption stands in for a real layer's defects and for reactions on top of it, so the groups' amounts can add up to more than a real face holds. One further run has a single group. Where a layer was calculated in two cells, and its lone fragment binds more strongly in the wider one than in the narrower, that gain counts as part of the crowding here, also for the fragments that take its curve, and so isn't in the printed steps."}, "checks_against_measurements": ["This model missed our pass mark against published processes (70% of each outcome right, and temperatures within 50 K, better than guessing their median and 75% in order). So did an earlier version, whose cases guided its changes. It ran at its own doses, on flat faces, and is fitted to no case, but wasn't built blind to any. Growth counted, self-limited or not, at any temperature that the paper tried, unless one foreign solid stayed favoured. The figures are rev-vdW-DF2's. Its new cases are too few for a pass. Of 6 processes that grew the metal, it grew it in 3, but all of those are just old cases with one more dose. In 6 that grew an oxide or a nitride, it grew no metal, but nothing else either. For 7 precursors, its temperatures of decomposition were a mean 219 K from the published ones (42% of the absolute temperature; +162 K with its sign), or 120 K (23%; +40 K) if their carbon can become graphite, against 85 K for guessing their median. Many of the published ones are only upper bounds, and one is disputed. On the old cases, which are no test of the changes, it grew the metal in 19 of the 24 that did (RPBE in 4, and rev-vdW-DF2 in 2 if every adsorbate crowds every other), and wrongly in 3 of the 11 that didn't. It was off by 78 K (16%; +58 K) in 18 lowest reported temperatures of growth, against 47 K for guessing, and by 267 K (50%; +255 K) in 8 of decomposition, or 126 K (24%; +37 K) with graphite, against 86 K. Temperatures outside 50 to 650 °C count as those ends, and without graphite 9 of the 15 precursors didn't decompose below 650 °C. Most of the processes that grew the metal burn the ligands of Ru, Rh or Ir, and none confirms the model's growth from a chloride, or of a silicide or an aluminide.", "Against the tabulated enthalpies of 26 whole reactions of 12 precursors (halides, carbonyls and RuO₄), for each molecule of precursor, the mean absolute error was 1.57 eV (47% of the mean size) in rev-vdW-DF2, 1.59 (47%) in r²SCAN+rVV10, 1.94 (57%) in optB88-vdW and 1.76 (52%) in RPBE. Every one was too far uphill in every method, so the methods' spread doesn't show this error. VASP repeated three of them in all but RPBE, and was a further 0.05 to 0.36 eV uphill (2% to 13% of the error). In rev-vdW-DF2, 93 differences between them of over 0.3 eV (5.1 on average) were 15% off, and 95% had the right sign. So rev-vdW-DF2 missed our pass mark (0.5 eV and 15%). For 3 that burn two precursors' ligands, the mean absolute error was 5.53 eV (8.9% of the mean size) in rev-vdW-DF2, 4.46 (7.1%) in r²SCAN+rVV10, 5.67 (9.1%) in optB88-vdW and 4.88 (7.8%) in RPBE. So rev-vdW-DF2 missed our pass mark (the same).", "Against 15 barriers of small molecules on Ru, Rh, Ir and NiAl, derived from measurements (three are those of functionals that match molecular beams, one of them RPBE), the mean absolute error was 0.41 eV (46% of the mean size) in rev-vdW-DF2, 0.50 (55%) in r²SCAN+rVV10, 0.35 (39%) in optB88-vdW and 0.16 (18%) in RPBE. On average rev-vdW-DF2 put the 7 from the gas 0.56 eV (77%) too low, the 5 splittings on the surface 0.29 eV (31%) too low and the 3 recombinations 0.28 eV (22%) too high. In rev-vdW-DF2, 29 differences between them of over 0.2 eV (0.87 on average) were 58% off, and 86% had the right sign. So rev-vdW-DF2 missed our pass mark (0.2 eV and 25%, with differences under 50% off and 85% right in sign). RPBE met it. Trends between faces are barely tested. No measured case had a halogen, a precursor or a large ligand, or was on Mo or a silicide.", "Against 9 binding energies of H, O and small molecules on Ru, Rh and Ir, derived from measurements, the mean absolute error was 0.33 eV (29% of the mean size) in rev-vdW-DF2, 0.49 (43%) in r²SCAN+rVV10, 0.33 (29%) in optB88-vdW and 0.29 (25%) in RPBE. In rev-vdW-DF2, all of them were too strong. RPBE's error is mostly that of NH₃ and two alkanes, which it binds too weakly or not at all. In rev-vdW-DF2, 7 differences between them of over 0.2 eV (0.61 on average) were 25% off, and 100% had the right sign. So rev-vdW-DF2 missed our pass mark (0.2 eV and 25%, with differences under 50% off and 85% right in sign). Trends between faces are barely tested. No measured case had a halogen, a precursor or a large ligand, or was on Mo or a compound."], "this_network": {"fragments": 81, "steps": {"with a saddle": 140, "with no saddle on their lowest proposed path": 1, "with an estimated top": 6, "left out for want of a value": 1}, "layers": 12, "left_out": ["CH2* + O* → CH* + OH*"]}, "how_steps_are_given": "Each functional's list is the reaction energy and the barrier (electronic, in eV), and log10 of the rate constant per second at 200, 300 and 400 °C. All are for the bare face, and count from reactants that lie apart, so crowding changes them. A rate is the constant times each reactant's coverage, and a landing's is for one site at its dose's pressure. The bonds and the prefactor are rev-vdW-DF2's, and the prefactor goes with the electronic barrier at 300 °C. The lists of fastest steps rank only scissions, chosen transfers and desorption, and not additions or most other reverse steps, which may be faster.", "cycle": {"simulation": "rev-vdW-DF2's at 300 °C", "outcome": "self-limited growth", "its last cycle's balance for each Rh atom, to two figures, without traces but with side reactions, which an endless supply of gas can make huge": "RhCp(CO)2(g) + 13 H2O2(g) → Rh(s) + 0.49 CpH(g) + 3 CO2(g) + 1.6 CO(g) + 0.72 H2(g) + 3.7 O2(g) + 14 H2O(g)", "route": "One closed route along that cycle's net flows, for one unit of Rh. Others run beside it, so its net reaction needn't be the balance.", "net": {"reaction": "RhCp(CO)2(g) + 19/4 H2O2(g) → Rh(s) + 3/4 CpH(g) + 13/4 CO2(g) + 5 H2O(g)", "electronic energy, and free energy at 200, 300 and 400 °C with each gas at 1 bar, in eV": {"rev-vdW-DF2": [-15.55, -17.54, -17.93, -18.31], "r²SCAN+rVV10": [-16.06, -18.04, -18.44, -18.82], "optB88-vdW": [-15.54, -17.52, -17.92, -18.3], "RPBE": [-15.74, -17.72, -18.12, -18.5]}, "agreement": "The functionals agree on the sign at 300 °C, where they differ by up to 0.52 eV, or 3% of its mean size.", "by_other_methods": {"about": "Enthalpy at 298 K, partly from measurement. The gases and the solid's free atoms are in each method, in Gaussians, with rev-vdW-DF2's vibrations. The atoms condense by their elements' measured enthalpies of sublimation (CRC Handbook, 2000), and a compound forms from its elements in rev-vdW-DF2. It has no spin–orbit coupling, whose lowering of a heavy atom would put deposition further downhill. No rate or simulation uses it. Against the tabulated enthalpies of 12 reductions of gaseous halides and oxides by H₂, the mean absolute error was 0.46 eV (20% of the mean size) in ωB97M-V, 0.55 (23%) in ωB97M(2) and 0.35 (15%) in CCSD(T). So ωB97M-V missed our pass mark (0.5 eV and 15%). On the 26 reactions by which the slabs' methods were checked, the mean absolute error was 0.72 eV (21% of the mean size) in ωB97M-V, 0.85 (25%) in ωB97M(2) and 0.32 (9.4%) in CCSD(T). On the 3 that burn ligands, the mean absolute error was 1.68 eV (2.7% of the mean size) in ωB97M-V, 1.68 (2.7%) in ωB97M(2) and 0.32 (2.1%) in CCSD(T) (on the 1 that gave a value). No scored case had Rh or Ir.", "enthalpy_at_25_°C_eV": {"CCSD(T)": -16.38, "ωB97M-V": -16.67, "ωB97M(2)": -16.2}}}, "doses": [{"dose": "RhCp(CO)2", "sum": "RhCp(CO)2(g) + 5/2 O* → Rh(s) + 3/4 CpH(g) + 1/4 CCHCHC* + 9/4 CO2(g)", "steps": [{"step": "RhCp(CO)2(g) → RhCp(CO)2*", "rev-vdW-DF2": [-3.17, 0.0, 3.7, 3.7, 3.7], "r²SCAN+rVV10": [-3.64, 0.0, 3.7, 3.7, 3.7], "optB88-vdW": [-3.18, 0.0, 3.7, 3.7, 3.7], "RPBE": [-1.42, 0.0, 3.7, 3.7, 3.7]}, {"step": "RhCp(CO)2* → RhCp(CO)* + CO*", "rev-vdW-DF2": [-0.6, 0.05, 12.2, 12.3, 12.4], "r²SCAN+rVV10": [-0.75, 0.04, 12.3, 12.4, 12.5], "optB88-vdW": [-0.46, 0.05, 12.2, 12.3, 12.4], "RPBE": [-0.03, 0.03, 12.4, 12.5, 12.5], "bonds_at_the_saddle": "Rh–C 2.53 Å", "log10_prefactor": 12.8}, {"step": "RhCp(CO)* → Rh(Cp)* + CO*", "rev-vdW-DF2": [0.0, 0.23, 10.4, 11.0, 11.4], "r²SCAN+rVV10": [0.11, 0.31, 9.5, 10.3, 10.8], "optB88-vdW": [-0.04, 0.14, 11.4, 11.8, 12.1], "RPBE": [-0.66, 0.0, 13.0, 13.1, 13.1], "bonds_at_the_saddle": "Rh–C 2.68 Å", "log10_prefactor": 13.0}, {"step": "Rh(Cp)* → Rh* + (Cp)*", "note": "Its top is the highest of several saddles.", "rev-vdW-DF2": [0.07, 0.71, 4.7, 5.9, 6.7], "r²SCAN+rVV10": [0.01, 0.66, 5.2, 6.3, 7.1], "optB88-vdW": [0.13, 0.76, 4.1, 5.4, 6.3], "RPBE": [0.69, 1.3, -1.6, 0.7, 2.3], "bonds_at_the_saddle": "Rh–C 2.08 Å", "log10_prefactor": 12.1}, {"step": "(Cp)* → CHCHCHCHCH*", "times": "1/4", "rev-vdW-DF2": [0.36, 1.14, 1.6, 3.6, 5.0], "r²SCAN+rVV10": [0.31, 1.17, 1.3, 3.3, 4.8], "optB88-vdW": [0.44, 1.2, 0.9, 3.0, 4.5], "RPBE": [0.47, 1.23, 0.6, 2.8, 4.3], "bonds_at_the_saddle": "C–C 1.99 Å", "log10_prefactor": 13.6}, {"step": "CHCHCHCHCH* → CHCHCHCHC* + H*", "times": "1/4", "rev-vdW-DF2": [-0.25, 0.33, 10.6, 11.1, 11.4], "r²SCAN+rVV10": [-0.31, 0.31, 10.8, 11.2, 11.5], "optB88-vdW": [-0.2, 0.38, 10.0, 10.6, 11.0], "RPBE": [-0.22, 0.37, 10.2, 10.7, 11.1], "bonds_at_the_saddle": "C–H 1.57 Å", "log10_prefactor": 13.9}, {"step": "CHCHCHCHC* → CCHCHCHC* + H*", "times": "1/4", "rev-vdW-DF2": [-0.23, 0.39, 10.6, 11.1, 11.6], "r²SCAN+rVV10": [-0.3, 0.35, 11.0, 11.5, 11.9], "optB88-vdW": [-0.21, 0.42, 10.2, 10.8, 11.3], "RPBE": [-0.27, 0.37, 10.8, 11.3, 11.7], "bonds_at_the_saddle": "C–H 1.50 Å", "log10_prefactor": 14.5}, {"step": "CCHCHCHC* + O* → CCHCHCHCO*", "times": "1/4", "rev-vdW-DF2": [0.28, 1.66, -4.6, -1.5, 0.6], "r²SCAN+rVV10": [0.32, 1.81, -6.2, -2.8, -0.5], "optB88-vdW": [0.32, 1.68, -4.8, -1.7, 0.5], "RPBE": [0.29, 1.7, -5.0, -1.9, 0.4], "bonds_at_the_saddle": "C–O 1.89 Å", "log10_prefactor": 13.1}, {"step": "CCHCHCHCO* → CHCHCHC* + CO*", "times": "1/4", "rev-vdW-DF2": [-0.66, 0.7, 6.7, 8.0, 8.8], "r²SCAN+rVV10": [-0.68, 0.77, 6.0, 7.3, 8.3], "optB88-vdW": [-0.6, 0.71, 6.6, 7.9, 8.8], "RPBE": [-0.77, 0.53, 8.6, 9.5, 10.1], "bonds_at_the_saddle": "C–C 1.82 Å", "log10_prefactor": 14.1}, {"step": "CHCHCHC* → CCHCHC* + H*", "times": "1/4", "rev-vdW-DF2": [-0.25, 0.33, 10.8, 11.2, 11.5], "r²SCAN+rVV10": [-0.31, 0.3, 11.0, 11.4, 11.7], "optB88-vdW": [-0.21, 0.38, 10.2, 10.7, 11.1], "RPBE": [-0.23, 0.36, 10.4, 10.9, 11.3], "bonds_at_the_saddle": "C–H 1.57 Å", "log10_prefactor": 14.1}, {"step": "(Cp)* + H* → CpH*", "times": "3/4", "rev-vdW-DF2": [0.63, 0.9, 3.4, 5.1, 6.3], "r²SCAN+rVV10": [0.73, 0.96, 2.8, 4.7, 5.9], "optB88-vdW": [0.55, 0.93, 3.2, 4.9, 6.2], "RPBE": [0.53, 0.89, 3.6, 5.3, 6.4], "bonds_at_the_saddle": "C–H 1.48 Å", "log10_prefactor": 13.1}, {"step": "CpH* → CpH(g)", "times": "3/4", "rev-vdW-DF2": [2.29, 2.29, -6.0, -1.8, 1.1], "r²SCAN+rVV10": [2.66, 2.66, -9.9, -5.1, -1.7], "optB88-vdW": [2.19, 2.19, -4.9, -1.0, 1.8], "RPBE": [0.8, 0.8, 9.9, 11.3, 12.2], "log10_prefactor": 18.3}, {"step": "CO* + O* → CO2*", "times": "9/4", "rev-vdW-DF2": [0.95, 1.43, -2.1, 0.6, 2.5], "r²SCAN+rVV10": [1.12, 1.54, -3.2, -0.3, 1.7], "optB88-vdW": [0.86, 1.39, -1.6, 1.0, 2.9], "RPBE": [0.38, 1.36, -1.2, 1.3, 3.1], "bonds_at_the_saddle": "O–C 1.78 Å", "log10_prefactor": 13.2}, {"step": "CO2* → CO2(g)", "times": "9/4", "rev-vdW-DF2": [0.17, 0.17, 12.3, 12.4, 12.5], "r²SCAN+rVV10": [0.27, 0.27, 11.3, 11.6, 11.8], "optB88-vdW": [0.23, 0.23, 11.7, 11.9, 12.1], "RPBE": [-0.11, 0.0, 13.0, 13.1, 13.1], "log10_prefactor": 14.0}, {"step": "Rh* → Rh(s)", "reaction_energy_eV": {"rev-vdW-DF2": -1.55, "r²SCAN+rVV10": -1.62, "optB88-vdW": -1.47, "RPBE": -1.36}}]}, {"dose": "H2O2", "sum": "1/4 CCHCHC* + 19/4 H2O2(g) → CO2(g) + 5 H2O(g) + 5/2 O*", "steps": [{"step": "H2O2(g) → H2O2*", "times": "19/4", "rev-vdW-DF2": [-0.63, 0.0, 5.1, 5.1, 5.1], "r²SCAN+rVV10": [-0.79, 0.0, 5.1, 5.1, 5.1], "optB88-vdW": [-0.66, 0.0, 5.1, 5.1, 5.1], "RPBE": [-0.07, 0.0, 3.1, 3.1, 3.2]}, {"step": "H2O2* → 2 OH*", "times": "19/4", "rev-vdW-DF2": [-2.84, 0.04, 12.0, 12.1, 12.1], "r²SCAN+rVV10": [-3.21, 0.04, 12.0, 12.0, 12.1], "optB88-vdW": [-2.83, 0.03, 12.0, 12.1, 12.1], "RPBE": [-2.35, 0.1, 11.3, 11.5, 11.6], "bonds_at_the_saddle": "O–O 1.52 Å", "log10_prefactor": 12.4}, {"step": "2 OH* → H2O* + O*", "times": "5", "rev-vdW-DF2": [-0.26, 0.11, 12.1, 12.2, 12.2], "r²SCAN+rVV10": [-0.11, 0.26, 10.5, 10.9, 11.1], "optB88-vdW": [-0.26, 0.11, 12.1, 12.2, 12.2], "RPBE": [-0.53, 0.0, 13.0, 13.1, 13.1], "bonds_at_the_saddle": "O–H 1.32 Å, H–O 1.14 Å", "log10_prefactor": 13.2}, {"step": "CCHCHC* + O* → CCHCHCO*", "times": "1/4", "rev-vdW-DF2": [0.0, 1.73, -4.7, -1.5, 0.8], "r²SCAN+rVV10": [0.07, 1.94, -6.9, -3.3, -0.8], "optB88-vdW": [-0.02, 1.65, -3.8, -0.8, 1.4], "RPBE": [-0.1, 1.61, -3.4, -0.4, 1.7], "bonds_at_the_saddle": "C–O 1.89 Å", "log10_prefactor": 13.8}, {"step": "CCHCHCO* → CHCHC* + CO*", "times": "1/4", "rev-vdW-DF2": [0.87, 4.9, 6.5, 7.6], "r²SCAN+rVV10": [-0.47, 0.92, 4.3, 6.0, 7.2], "optB88-vdW": [-0.42, 0.87, 4.9, 6.5, 7.6], "RPBE": [-0.56, 0.68, 6.9, 8.1, 9.0], "bonds_at_the_saddle": "C–C 1.80 Å", "log10_prefactor": 14.1}, {"step": "CHCHC* → CCHC* + H*", "times": "1/4", "rev-vdW-DF2": [0.23, 0.75, 6.4, 7.6, 8.4], "r²SCAN+rVV10": [0.19, 0.75, 6.4, 7.6, 8.4], "optB88-vdW": [0.32, 0.84, 5.5, 6.8, 7.8], "RPBE": [0.29, 0.81, 5.8, 7.1, 8.0], "bonds_at_the_saddle": "C–H 1.63 Å", "log10_prefactor": 14.2}, {"step": "CCHC* → CHC* + C*", "times": "1/4", "rev-vdW-DF2": [-0.02, 1.13, 2.1, 4.2, 5.6], "r²SCAN+rVV10": [-0.18, 1.13, 2.2, 4.2, 5.6], "optB88-vdW": [0.04, 1.13, 2.2, 4.2, 5.6], "RPBE": [0.07, 1.18, 1.6, 3.7, 5.2], "bonds_at_the_saddle": "C–C 2.15 Å", "log10_prefactor": 14.1}, {"step": "CHC* → CH* + C*", "times": "1/4", "rev-vdW-DF2": [-0.45, 0.87, 3.6, 5.2, 6.3], "r²SCAN+rVV10": [-0.57, 0.85, 3.9, 5.4, 6.5], "optB88-vdW": [-0.45, 0.86, 3.7, 5.2, 6.3], "RPBE": [-0.42, 0.87, 3.6, 5.1, 6.3], "bonds_at_the_saddle": "C–C 2.29 Å", "log10_prefactor": 12.8}, {"step": "H2O* → H2O(g)", "times": "5", "rev-vdW-DF2": [0.5, 0.5, 10.1, 10.8, 11.3], "r²SCAN+rVV10": [0.64, 0.64, 8.6, 9.6, 10.2], "optB88-vdW": [0.51, 0.51, 10.0, 10.7, 11.2], "RPBE": [0.08, 0.08, 13.0, 13.1, 13.1], "log10_prefactor": 15.2}, {"step": "CH* → C* + H*", "times": "1/4", "rev-vdW-DF2": [0.28, 1.03, 3.5, 5.2, 6.4], "r²SCAN+rVV10": [0.17, 0.98, 3.9, 5.6, 6.8], "optB88-vdW": [0.35, 1.09, 2.8, 4.6, 5.9], "RPBE": [0.37, 1.1, 2.7, 4.5, 5.9], "bonds_at_the_saddle": "C–H 1.61 Å", "log10_prefactor": 14.2}, {"step": "C* + O* → CO*", "times": "3/4", "rev-vdW-DF2": [-0.96, 1.84, -6.1, -2.7, -0.3], "r²SCAN+rVV10": [-0.79, 2.03, -8.2, -4.4, -1.8], "optB88-vdW": [-1.0, 1.84, -6.1, -2.7, -0.3], "RPBE": [-1.24, 1.8, -5.7, -2.4, 0.0], "bonds_at_the_saddle": "C–O 1.86 Å", "log10_prefactor": 13.5}, {"step": "CO* + O* → CO2*", "values": "as above"}, {"step": "CO2* → CO2(g)", "values": "as above"}, {"step": "H* + O* → OH*", "times": "1/2", "rev-vdW-DF2": [0.29, 1.29, 0.6, 2.9, 4.5], "r²SCAN+rVV10": [0.29, 1.4, -0.6, 1.9, 3.7], "optB88-vdW": [0.25, 1.3, 0.4, 2.8, 4.4], "RPBE": [0.3, 1.27, 0.8, 3.1, 4.7], "bonds_at_the_saddle": "O–H 1.36 Å", "log10_prefactor": 14.2}]}]}, "competing_reactions": {"fastest_steps_of_each_reactant_and_ligand": {"RhCp(CO)2*": [{"step": "RhCp(CO)2* → RhCp(CO)* + CO*", "values": "as above"}, {"step": "RhCp(CO)2* → Rh(cyclo[CCHCHCHCH])(CO)2* + H*", "rev-vdW-DF2": [-0.88, 0.53, 8.7, 9.4, 9.8], "r²SCAN+rVV10": [-1.12, 0.44, 9.7, 10.2, 10.5], "optB88-vdW": [-0.66, 0.75, 6.4, 7.4, 8.2], "RPBE": [-0.12, 1.17, 2.0, 3.8, 5.1], "bonds_at_the_saddle": "C–H 1.58 Å", "log10_prefactor": 14.0}, {"step": "RhCp(CO)2* → Rh(CO)2* + (Cp)*", "note": "Its top is the highest of several saddles.", "rev-vdW-DF2": [-0.84, 0.44, 8.4, 9.1, 9.6], "r²SCAN+rVV10": [-1.05, 0.42, 8.6, 9.3, 9.8], "optB88-vdW": [-0.68, 0.44, 8.4, 9.2, 9.7], "RPBE": [-0.24, 0.63, 6.4, 7.5, 8.2], "bonds_at_the_saddle": "Rh–C 2.20 Å", "log10_prefactor": 13.0}, {"step": "RhCp(CO)2* → RhCp(CO)2(g)", "rev-vdW-DF2": [3.17, 3.17, -15.2, -9.4, -5.4], "r²SCAN+rVV10": [3.64, 3.64, -20.1, -13.5, -8.9], "optB88-vdW": [3.18, 3.18, -15.2, -9.4, -5.4], "RPBE": [1.42, 1.42, 3.6, 6.1, 7.8], "log10_prefactor": 18.5}], "H2O2*": [{"step": "H2O2* → 2 OH*", "values": "as above"}, {"step": "H2O2* → H2O2(g)", "rev-vdW-DF2": [0.63, 0.63, 9.1, 10.2, 10.9], "r²SCAN+rVV10": [0.79, 0.79, 7.4, 8.8, 9.7], "optB88-vdW": [0.66, 0.66, 8.9, 9.9, 10.7], "RPBE": [0.07, 0.07, 13.0, 13.1, 13.1], "log10_prefactor": 15.7}, {"step": "H2O2* → OOH* + H*", "note": "Its top isn't a converged saddle, but is held where a learned potential's was. In DFT further bonds parted beyond its top.", "rev-vdW-DF2": [-0.26, 9.1, 9.6, 10.0], "r²SCAN+rVV10": [-0.25, 0.42, 9.2, 9.7, 10.0], "optB88-vdW": [-0.24, 0.48, 8.6, 9.2, 9.6], "RPBE": [-0.1, 0.68, 6.5, 7.4, 8.1], "log10_prefactor": 13.4}], "(Cp)*": [{"step": "(Cp)* → cyclo[CCHCHCHCH]* + H*", "rev-vdW-DF2": [0.69, 1.13, 2.8, 4.7, 6.0], "r²SCAN+rVV10": [0.66, 1.16, 2.6, 4.5, 5.9], "optB88-vdW": [0.74, 1.19, 2.3, 4.2, 5.6], "RPBE": [0.74, 1.19, 2.3, 4.2, 5.6], "bonds_at_the_saddle": "C–H 1.71 Å", "log10_prefactor": 14.7}, {"step": "(Cp)* → CHCHCHCHCH*", "values": "as above"}, {"step": "(Cp)* + O* → cyclo[CCHCHCHCH]* + OH*", "rev-vdW-DF2": [0.98, 1.73, -3.6, -0.7, 1.5], "r²SCAN+rVV10": [0.95, 1.82, -4.6, -1.4, 0.8], "optB88-vdW": [1.0, 1.76, -4.0, -0.9, 1.2], "RPBE": [1.04, 1.77, -4.0, -1.0, 1.2], "bonds_at_the_saddle": "C–H 1.57 Å, H–O 1.13 Å", "log10_prefactor": 14.6}], "CO*": [{"step": "CO* → CO(g)", "rev-vdW-DF2": [2.1, 2.1, -5.7, -1.9, 0.7], "r²SCAN+rVV10": [2.3, 2.3, -7.8, -3.7, -0.8], "optB88-vdW": [2.0, 2.0, -4.6, -1.0, 1.5], "RPBE": [1.58, 1.58, -0.2, 2.7, 4.6], "log10_prefactor": 16.6}, {"step": "CO* → C* + O*", "rev-vdW-DF2": [0.96, 2.8, -16.9, -11.8, -8.2], "r²SCAN+rVV10": [0.79, 2.83, -17.2, -12.1, -8.4], "optB88-vdW": [1.0, 2.84, -17.4, -12.2, -8.5], "RPBE": [1.24, 3.04, -19.5, -13.9, -10.0], "bonds_at_the_saddle": "C–O 1.86 Å", "log10_prefactor": 12.8}]}, "the_precursor_alone": {"about": "One dose and purge of the precursor on the clean face at 400 °C, in rev-vdW-DF2's simulation.", "gases_given_off_less_taken_up_per_nm2": {"CO(g)": 8.8, "RhCp(CO)2(g)": -4.4, "H2(g)": 3.8, "CpH(g)": 0.42, "C2H2(g)": 0.018}, "left_on_each_nm2": {"CCHCHCHC*": 3.7, "CCHCHC*": 0.29}, "one_of_its_routes": "RhCp(CO)2(g) → Rh(s) + CCHCHCHC* + 2 CO(g) + H2(g)", "steps": [{"step": "RhCp(CO)2(g) → RhCp(CO)2*", "values": "as above"}, {"step": "RhCp(CO)2* → RhCp(CO)* + CO*", "values": "as above"}, {"step": "RhCp(CO)* → Rh(Cp)* + CO*", "values": "as above"}, {"step": "Rh(Cp)* → Rh* + (Cp)*", "values": "as above"}, {"step": "(Cp)* → cyclo[CCHCHCHCH]* + H*", "values": "as above"}, {"step": "cyclo[CCHCHCHCH]* → CHCHCHCHC*", "rev-vdW-DF2": [-0.57, 0.85, 4.3, 5.8, 6.9], "r²SCAN+rVV10": [-0.67, 0.87, 4.1, 5.6, 6.7], "optB88-vdW": [-0.51, 0.9, 3.8, 5.4, 6.5], "RPBE": [-0.5, 0.89, 3.9, 5.4, 6.6], "bonds_at_the_saddle": "C–C 1.98 Å", "log10_prefactor": 13.3}, {"step": "CHCHCHCHC* → CCHCHCHC* + H*", "values": "as above"}, {"step": "CO* → CO(g)", "times": "2", "values": "as above"}, {"step": "2 H* → H2*, with no saddle by assumption", "note": "Many starts of H2* fell apart as they relaxed on the learned potential PET-MAD, so the simulation lets it split and rejoin with no saddle, beside any path that has one. DFT didn't test that.", "reaction_energy_eV": {"rev-vdW-DF2": 0.57, "r²SCAN+rVV10": 0.62, "optB88-vdW": 0.53, "RPBE": 0.53}}, {"step": "H2* → H2(g)", "rev-vdW-DF2": [0.47, 0.47, 9.4, 10.2, 10.7], "r²SCAN+rVV10": [0.65, 0.65, 7.4, 8.6, 9.3], "optB88-vdW": [0.39, 0.39, 10.3, 10.9, 11.3], "RPBE": [0.22, 0.22, 12.0, 12.3, 12.6], "log10_prefactor": 14.3}, {"step": "Rh* → Rh(s)", "values": "as above"}]}, "by_thermodynamics": {"about": "Each reactant's most favourable overall reaction by itself or with the film, whatever its rate, among the calculated solids and this network's gases, by rev-vdW-DF2's free energy at 300 °C.", "RhCp(CO)2": {"reaction": "RhCp(CO)2(g) → Rh(s) + 19/4 C(s) + CO2(g) + 5/4 CH4(g)", "electronic energy, and free energy at 200, 300 and 400 °C with each gas at 1 bar, in eV": {"rev-vdW-DF2": [-3.49, -3.92, -4.01, -4.08], "r²SCAN+rVV10": [-3.61, -4.04, -4.12, -4.2], "optB88-vdW": [-3.52, -3.95, -4.04, -4.11], "RPBE": [-2.49, -2.91, -3.0, -3.07]}, "agreement": "The functionals agree on the sign at 300 °C, where they differ by up to 1.12 eV, or 30% of its mean size."}, "H2O2": {"reaction": "1/2 Rh(s) + H2O2(g) → 1/2 RhO2(s) + H2O(g)", "electronic energy, and free energy at 200, 300 and 400 °C with each gas at 1 bar, in eV": {"rev-vdW-DF2": [-2.43, -2.3, -2.27, -2.24], "r²SCAN+rVV10": [-2.66, -2.53, -2.5, -2.47], "optB88-vdW": [-2.54, -2.41, -2.38, -2.35], "RPBE": [-2.05, -1.92, -1.89, -1.86]}, "agreement": "The functionals agree on the sign at 300 °C, where they differ by up to 0.61 eV, or 27% of its mean size."}}, "decomposition_in_the_gas": {"method": "Single points in Gaussian bases in our DFT code, on PBE0-D3(BJ) structures, for the single steps that a search with the learned potential OrbMol-v2 found likeliest. Saddles have transition-state theory's rates, and bonds that break without one a ceiling, from rejoining at every collision. The rates are for 10 Pa of the vapour in 100 Pa of N2, and are forward ones alone, so less is lost where the products rejoin. Surfaces, chains and routes of several steps aren't counted, and can be far faster. Against 5 measured rates of silanes' and aluminium alkyls' eliminations at high pressure, the rates were off by a mean factor of 18.1 in ωB97M-V, 19.8 in PBE0-D3(BJ) and 86.0 in r²SCAN-D4. As free-energy barriers, in ωB97M-V, 8 differences between them of over 0.2 eV (0.68 on average) were 29% off, and 100% had the right sign. So ωB97M-V missed our pass mark (tenfold, with differences under 50% off and 85% right in sign). No transition metal's rate was checked, nor the slowing at low pressure. These rates aren't in the simulation.", "RhCp(CO)2": {"fastest_at_400_°C": "RhCp(CO)2 → RhCp(CO) + CO", "log10 of a ceiling on the calculated channels' forward rate per second at 200, 300 and 400 °C": {"ωB97M-V": [-5.1, -1.1, 1.8], "PBE0-D3(BJ)": [-8.3, -3.7, -0.5], "r²SCAN-D4": [-9.8, -5.0, -1.6], "ωB97M(2)": [-7.9, -3.4, -0.2], "CCSD(T)": [-7.0, -2.6, 0.5]}}, "H2O2": {"fastest_at_400_°C": "H2O2 → 2 OH", "doubts": ["The total lacks H2O2 → H2 + O2, which has no rate but may be faster."], "log10 of a ceiling on the calculated channels' forward rate per second at 200, 300 and 400 °C": {"ωB97M-V": [-11.9, -8.1, -5.5], "PBE0-D3(BJ)": [-11.1, -7.5, -4.9], "r²SCAN-D4": [-10.5, -7.0, -4.5], "ωB97M(2)": [-12.1, -8.3, -5.6], "CCSD(T)": [-11.5, -7.8, -5.2]}}}}, "simulated_growth": {"about": "Simulated every 25 °C. Growth is the metal's atoms a nm² in the last cycle, and counts from 0.15. It's unlimited, as in chemical vapour deposition, if it's over 30 or if a dose of the precursor by itself still deposits over a quarter as much after 200 to 1,900 s of it, on the shared steps, which lack any traps or routes that this cycle's add. That deposit may then still be changing, by tenfold or more. What one reactant deposits otherwise is named at about that share, and etching is a net loss of the metal. Such rates assume an endless supply of gas. Self-limited growth needn't be saturated, since the cycle may clear the residues that stop a reactant by itself. A window is where growth is self-limited, the metal's share of the deposit is within 9 at.% of the film's, the precursor doesn't go on depositing with its residues, and no foreign solid is named. One is named only if it's favoured at the end of every dose (in unlimited growth, of the precursor's), among the elements and the incomplete set of compounds, nearly all binary, that were calculated. The face also has to hold over one atom a nm² of each of its foreign elements, even if only in whole ligands, so a solid may be favoured within a window too. Of several, the one that gains most for each of its atoms is named, though another may be more stable. Wherever growth passed those tests as self-limited, up to five cycles were also run with the precursor's dose 100 times as long, and likewise with that of any co-reactant with Al or Zn. The precursor's part of a deposit is its metal, and that co-reactant's is all the rest. Unless that part was then under 4.5 atoms a nm², or under 7.5 times the usual growth, whole runs followed with the dose 10 and 100 times as long, and one that swings gives its mean. A rise from one length to the next is steep if each usual dose's length adds over 0.15 atoms a nm², and over a quarter of the usual growth. Growth doesn't count as self-limited where that part passes 45 atoms a nm² (80 for the precursor on a metal, with a co-reactant of Si or B, or with one of Al or Zn where the precursor alone deposits under 0.15) with or after a steep rise, even if it then levels off. Where the hundredfold dose gave under 45, but over 13.5 and over 22.5 times the usual growth, a dose 1,000 times as long was run too, which counts only if its own rise is steep. All those runs start from the clean face, which a longer dose can poison sooner, so a rise can be missed. The amounts are given up to 400 °C, and not for the further runs. All four functionals put every checked deposition from a halide, a carbonyl or RuO4 too far uphill, by about half of its enthalpy's mean size, so a lack of growth, or etching, may be false even where they agree.", "doubt": "Its outcome depends on steps whose tops weren't found. The precursor's carbon has no sink in the model's main runs, so any that stays shuts the face, and limits the growth by assumption. A lack of deposition by the precursor alone, or a window's upper end, is therefore no sign that it's stable. In the other limit, if its carbon can also become graphite with no barrier, which may be too easy, the precursor alone first goes on depositing at 400 °C in rev-vdW-DF2. Only bare C atoms and chains become graphite, so any other fragments can jam the face, and delay that by over 100 K. Whether rev-vdW-DF2 has a window rests on which adsorbates are assumed to crowd each other.", "rev-vdW-DF2": {"outcomes": {"50 °C": "self-limited growth", "75 to 100 °C": "no growth of Rh, with solid C favoured", "125 to 175 °C": "self-limited growth, with solid C favoured", "200 to 650 °C": "self-limited growth"}, "°C": [100, 150, 200, 250, 300, 350, 400], "Rh in a cycle": [0, 1.3, 10, 10, 7.9, 6.0, 4.7], "Rh from the precursor alone, with no sink for its carbon": [0.02, 0, 0, 0, 0, 0, 0], "Rh from the precursor alone, if its residues can form solids, and its carbon graphite, with no barrier": [0.02, 0, 0, 0, 0, 0.008, 0.45], "earlier_cycles_that_did_grow_where_the_last_doesn't,_if_ten_or_more": {"75 °C": 30, "100 °C": 11}, "C left in broken ligands by its first dose": [4.9, 9.7, 20, 20, 20, 20, 20]}, "r²SCAN+rVV10": {"outcomes": {"50 °C": "no growth of Rh, with solid Rh2O3 favoured", "75 °C": "self-limited growth, with solid Rh2O3 favoured", "100 to 175 °C": "no growth of Rh, with solid C favoured", "200 to 250 °C": "self-limited growth, with solid C favoured", "275 to 650 °C": "self-limited growth"}, "°C": [100, 150, 200, 250, 300, 350, 400], "Rh in a cycle": [0.01, 0.019, 0.19, 7.5, 9.9, 8.4, 6.3], "Rh from the precursor alone, with no sink for its carbon": [0, 0.028, 0, 0, 0, 0, 0], "Rh from the precursor alone, if its residues can form solids, and its carbon graphite, with no barrier": [0, 0.028, 0, 0, 0, 0, 0.37], "still_changing_in_the_last_cycle": "75 °C", "earlier_cycles_that_did_grow_where_the_last_doesn't,_if_ten_or_more": {"100 °C": 22, "125 °C": 16}, "C left in broken ligands by its first dose": [4.1, 7.7, 10, 20, 20, 20, 20], "at_50_°C_where_the_cycles_give_no_growth": {"left_on_each_nm2": {"H*": 16, "O*": 9.7, "RhO(Cp)*": 2.7, "Rh(cyclo[CCHCHCHCH])(CO)2*": 0.21}, "most_limiting_step": "Rh(Cp)* → Rh* + (Cp)*, in the dose and purge of RhCp(CO)2. Its barrier on the bare face is 0.66 eV. Made ten times faster both ways, it raises the growth a few cycles later from 0.045 to 0.18, the most of 14 tried that pile up no residue. Over the last 20 of 200 more cycles the mean growth is 0.11 with that haste, and 0.043 without. It makes a bare adatom, which real growth may not need."}}, "optB88-vdW": {"outcomes": {"50 to 100 °C": "no growth of Rh, with solid C favoured", "125 to 175 °C": "self-limited growth, with solid C favoured", "200 to 650 °C": "self-limited growth"}, "°C": [100, 150, 200, 250, 300, 350, 400], "Rh in a cycle": [0, 4.5, 11, 9.1, 7.3, 6.0, 4.9], "Rh from the precursor alone, with no sink for its carbon": [0.024, 0, 0, 0, 0, 0, 0], "Rh from the precursor alone, if its residues can form solids, and its carbon graphite, with no barrier": [0.024, 0, 0, 0, 0, 0.0084, 0.31], "earlier_cycles_that_did_grow_where_the_last_doesn't,_if_ten_or_more": {"50 °C": 10, "100 °C": 11}, "C left in broken ligands by its first dose": [1.4, 14, 20, 20, 20, 20, 20], "at_100_°C_where_the_cycles_give_no_growth": {"left_on_each_nm2": {"O*": 9.4, "CCHC*": 3.9, "CHCHC*": 0.98, "RhO(Cp)*": 0.3}, "most_limiting_step": "None was confirmed. Making Rh(Cp)* → Rh* + (Cp)* ten times faster both ways raises the growth a few cycles later from 0.00093 to 0.0056, the most of 23 tried that pile up no residue, but that gain fades. Over the last 20 of 200 more cycles the mean growth is 0.00064 with that haste, and 0.0007 without. No other step was followed so long."}}, "RPBE": {"outcomes": {"50 to 175 °C": "no growth of Rh, with solid C favoured", "200 to 275 °C": "self-limited growth, with solid C favoured", "300 to 600 °C": "self-limited growth", "625 to 650 °C": "etching"}, "°C": [100, 150, 200, 250, 300, 350, 400], "Rh in a cycle": [0, 0, 0.48, 2.2, 3.8, 4.2, 4.2], "Rh from the precursor alone, with no sink for its carbon": [0.016, 0.0086, 0, 0, 0, 0, 0], "Rh from the precursor alone, if its residues can form solids, and its carbon graphite, with no barrier": [0.016, 0.0086, 0, 0, 0.029, 0.75, 3.8], "C left in broken ligands by its first dose": [1.0, 8.2, 11, 13, 13, 13, 13], "at_175_°C_where_the_cycles_give_no_growth": {"left_on_each_nm2": {"O*": 6.8, "CCHCHC*": 1.7, "RhO(Cp)*": 0.76, "CCHCHCHC*": 0.58}, "most_limiting_step": "CCHCHC* + O* → CCHCHCO*, in the dose and purge of H2O2. Its barrier on the bare face is 1.61 eV. Made ten times faster both ways, it raises the growth a few cycles later from 0.12 to 0.2, the most of 25 tried that pile up no residue. Over the last 20 of 200 more cycles the mean growth is 0.2 with that haste, and 0.12 without."}}, "rev-vdW-DF2, if every adsorbate crowds every other": {"50 to 275 °C": "no growth of Rh, with solid C favoured", "300 to 350 °C": "self-limited growth, with solid C favoured", "375 to 400 °C": "no growth of Rh, with solid RhO2 favoured", "425 to 650 °C": "self-limited growth"}}, "one_simulated_cycle": {"about": "Cycle 3 of rev-vdW-DF2's simulation at 300 °C, on each nm². Only the largest amounts are given.", "doses": [{"dose": "RhCp(CO)2", "gases_given_off_less_taken_up": {"CO(g)": 13, "RhCp(CO)2(g)": -7.9, "CO2(g)": 5.1, "CpH(g)": 3.9, "H2(g)": 2.8, "H2O(g)": 0.27}, "left_after_its_purge": {"CCHCHCHC*": 2.2, "CCHCHC*": 1.9, "O*": 1.3}}, {"dose": "H2O2", "gases_given_off_less_taken_up": {"H2O(g)": 110, "H2O2(g)": -110, "O2(g)": 30, "CO2(g)": 18, "H2(g)": 2.9, "CO(g)": 0.049}, "left_after_its_purge": {"O*": 8.6}}]}, "simulated_window_up_to_400_°C": {"rev-vdW-DF2": "50 and 200 to 400 °C", "r²SCAN+rVV10": "275 to 400 °C", "optB88-vdW": "200 to 400 °C", "RPBE": "300 to 400 °C", "agreement": "All have one, and share 300 to 400 °C.", "rev-vdW-DF2, if every adsorbate crowds every other": "none", "rev-vdW-DF2, if the steps whose tops weren't found have no barrier": "50 and 225 to 400 °C", "what the precursor's own deposition leaves of each window if its carbon can also become graphite with no barrier": {"rev-vdW-DF2": "50 and 200 to 400 °C", "r²SCAN+rVV10": "275 to 400 °C", "optB88-vdW": "200 to 400 °C", "RPBE": "300 to 350 °C"}, "caveat": "Within rev-vdW-DF2's window, a long dose of the precursor by itself favours solid C. It might go on decomposing on that solid, which the model can't show, so a real window may end far lower.", "solids_within_a_cycle": "At 300 °C rev-vdW-DF2 favours solid C after RhCp(CO)2, by 0.87 eV an atom; and RhO2 after H2O2, by 0.09 eV an atom. The model keeps such atoms on top, for another dose to remove, so a real film may be less pure, or that solid.", "self-limited growth, without the window's other conditions": {"rev-vdW-DF2": "50 and 125 to 400 °C", "r²SCAN+rVV10": "75 and 200 to 400 °C", "optB88-vdW": "125 to 400 °C", "RPBE": "200 to 400 °C"}}}